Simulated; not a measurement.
{"formula": "Rh3In3Sn", "space_group": "R-3m", "property": "orbital make-up of the electronic states", "method": {"name": "r²SCAN, with Löwdin's projections of the states", "program": "our DFT code", "known_error": "In our tests on 61 crystals, our DFT code and VASP agreed within 0.05 eV on a centre and 1 point on a share nine times in ten, but another choice of orbitals often changes a share by 10 to 60% of itself, and typically moves a centre by 0.1 eV, or by 0.3 for an early metal's d and 0.7 for a metal's p."}, "notes": ["Our DFT code projects the states on free atoms' orbitals, made orthogonal by Löwdin's method, and our own script averages over energy, so counts and shares are approximate.", "A shell's centre is the mean energy of the middle 80% of its filled states, over all its element's atoms, and its marks are the means around their 10% and 90% points. Its count includes its share of the bonds, so a formally empty shell has one too.", "Energies are from the Fermi level, and states are counted down to −12 eV, or −17 for In 5s, In 5p, Sn 5s and Sn 5p. A shell may have gaps between its marks, so its centre is a mean and needn't be a level. Weight in a distant band can pull a mark far out, and the centre too.", "Densities of states are of both spins, and are converged to about 5%, except beside narrow peaks and in dips. Those at the Fermi level are averaged over about 0.1 eV, so beside a steep edge they take in its tail.", "The rest of the states lies in shells that aren't named, such as most elements' outer s, or in no orbital, as between the atoms. Most metals' empty p shells aren't projected on, so their neighbours' counts and shares take in part of that weight.", "These states are calculated without spin–orbit coupling, which would split In 5p and Sn 5p."], "values": {"filled_shells": {"Rh 4d": {"electrons_per_atom": 8.5, "centre_eV": -2.66, "lower_mark_eV": -4.7, "upper_mark_eV": -1.2}, "In 5s": {"electrons_per_atom": 1.0, "centre_eV": -6.79, "lower_mark_eV": -9.1, "upper_mark_eV": -4.2}, "In 5p": {"electrons_per_atom": 2.0, "centre_eV": -4.04, "lower_mark_eV": -8.2, "upper_mark_eV": -1.0}, "Sn 5s": {"electrons_per_atom": 1.2, "centre_eV": -8.52, "lower_mark_eV": -10.2, "upper_mark_eV": -4.8}, "Sn 5p": {"electrons_per_atom": 2.5, "centre_eV": -4.14, "lower_mark_eV": -7.4, "upper_mark_eV": -1.0}}, "states_at_the_fermi_level_per_eV_per_atom": 0.44, "mean_states_per_eV_per_atom_in_ranges_from_the_fermi_level": {"−1.5 to 0 eV": 0.41, "−0.3 to 0 eV": 0.59, "0 to 0.3 eV": 0.47, "0 to 1.5 eV": 0.4}, "shares_at_the_fermi_level_percent": {"Rh 4d": 54, "In 5p": 25, "Sn 5p": 11, "In 5s": 4, "Sn 5s": 2, "the rest": 5}, "states_at_the_fermi_level_per_eV_per_atom_of_its_element": {"Rh 4d": 0.56, "In 5s": 0.037, "In 5p": 0.26, "Sn 5s": 0.059, "Sn 5p": 0.34}}, "structure": {"cell": {"a": 8.975, "c": 5.567}, "sites": [["Rh", "9d", 0.5, 0, 0.5], ["In", "9e", 0.5, 0, 0], ["Sn", "3a", 0, 0, 0]], "relaxed_in": "r²SCAN", "starting_structure": "a calculated one from the Alexandria database"}, "ground_state": {"method": "r²SCAN", "program": "our DFT code", "energy_above_hull_meV_per_atom": 73, "magnetic_order": "none"}, "notes_on_the_results": {"notes": ["Within 1.5 eV of the Fermi level the density of states, per eV and atom and averaged over about 0.1 eV, is highest (0.75) at −0.30 eV. It stays above half of that from −0.58 to +0.88 eV. Within 1.5 eV of the Fermi level it is lowest (0.25) at −1.05 eV."]}, "run_times": {"this_property": ["Our DFT code, r²SCAN single point with density of states (7 atoms, 8×8×8 k-mesh, 15×15×15 k-mesh for the density of states): 10 s on 16 vCPUs (AMD EPYC)."]}}